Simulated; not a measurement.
{"material": "Ba2Pd5Ge4", "space_group": "Cmce (64)", "method": "Plane-wave PAW DFT in our DFT code, on a perfect, fully ordered crystal, which may really be disordered, or stable only at another pressure or temperature. The main method, r²SCAN, relaxed it at 0 K within its space group, and searched its primitive cell for a lower electronic or magnetic state. Its Fermi surface is in r²SCAN, PBEsol, LAK (the meta-GGA of Lebeda, Aschebrock and Kümmel), HSE06 and r²SCAN with spin–orbit coupling, all from that structure and any moments, with no further search. Spin–orbit coupling is left out unless it's named. The interpolated bands were cut into sheets at a row of energies, for a thermal mean at 295 K, and Chambers's formula was summed over the electrons' semiclassical orbits on them, without magnetic breakdown. Except in any section on phonons, the scattering isn't calculated. Every state is assumed to have either the same mean free path λ or the same relaxation time, whose size then cancels from the weak-field Hall coefficient. In PBEsol, LAK and r²SCAN with spin–orbit coupling the sheets are the program's coarser ones, since the run with the usual ones failed. The Hall tensors for assumed scattering in PBEsol, LAK and r²SCAN with spin–orbit coupling, at 295 K, and any bands' parts of them, come instead from further runs, in which our own code summed the weak-field limit of Chambers's formula over the sheets' triangles, with no orbits. Those sheets were cut at the usual accuracy.", "definitions": "The Hall tensor R is that of E = (R B) × J, and is negative for electrons. Its mean is a third of its trace. The Hall density is 1/|eR|, from that mean, and counts the carriers only for a single round pocket. ρλ is the resistivity times an equal path, and its mean is that of the mean conductivity. The Hall mobility is the size of the mean R over the mean resistivity, so in an anisotropic metal it mixes directions. It's left out where the anisotropy is extreme, or puts it above the mobility for every choice of axes. The ballistic conductance is per area of the named plane. x lies along a, y in the plane of a and b, and z at right angles to both.", "tests": "Our tests, as shares of a Hall tensor's largest component (or of 0.5e-10 m³/C, if that is more), for assumed scattering: in the main method, finer meshes and sheets moved about 4,000 metals' tensors at 0 K by a median 0.3%, about one in 100 by over 10%, and the worst by 56%. Our own sum over the triangles stands in for the orbits where the usual sheets failed, where ρλ differs over tenfold between directions, or where the tensors at 0 and 295 K lie very far apart. In PBEsol, VASP with BoltzTraP2 repeated 131 cells of up to 8 atoms within a median 2.5% for equal paths and 5% for equal times, though a tenth were over about 20% off, and the worst 73%. The finer settings moved the mean transverse magnetoresistance at 100 T nm by a median 0.3% of itself and up to 20%, where it's over 0.001%. HSE06's k-mesh is twice as coarse as the others', and neither it nor the phonons' meshes were tested.", "lab_check": "Our Hall coefficients missed their lab check, which was fixed beforehand for equal paths. In 15 nonmagnetic compounds at room temperature, two of them silicides and none an aluminide, the main method's differed from the measured ones by a median 59%, with one sign wrong, and 5 of 14 elements' signs were wrong too. For equal times the compounds' differed by 57%, with no sign wrong. With the phonons' own scattering they differed by 39%, with no sign wrong, in the 14 that gave a value. Most of the measurements are of films or were read off figures, and three doubtful ones were left out. Other studies of three of our worst misses, which we looked for only afterwards, differ from those used by up to tenfold and lie nearer to ours, so these figures may overstate our errors up to twofold.", "doubts": ["Some of these results are doubtful; see the notes after them."], "with_the_phonons'_scattering": "Its phonons weren't calculated, so its stability is unchecked too.", "Hall_coefficient_at_295_K_for_assumed_scattering_1e-10_m3_C": {"r²SCAN": {"equal_mean_free_paths": {"field along a": -0.951, "field along b": 4.66, "field along c": 2.17, "mean": 1.96}, "equal_relaxation_times": {"field along a": -2.81, "field along b": 8.56, "field along c": 9.51, "mean": 5.09}}, "PBEsol": {"equal_mean_free_paths": {"field along a": -1.2, "field along b": 4.25, "field along c": 1.68, "mean": 1.57}, "equal_relaxation_times": {"field along a": -2.2, "field along b": 7.76, "field along c": 8.72, "mean": 4.76}}, "LAK": {"equal_mean_free_paths": {"field along a": -0.611, "field along b": 4.61, "field along c": 2.45, "mean": 2.15}, "equal_relaxation_times": {"field along a": -3.29, "field along b": 7.18, "field along c": 9.0, "mean": 4.3}}, "HSE06": {"equal_mean_free_paths": {"field along a": -0.252, "field along b": 5.5, "field along c": 2.64, "mean": 2.63}, "equal_relaxation_times": {"field along a": -3.39, "field along b": 8.42, "field along c": 9.83, "mean": 4.96}}, "r²SCAN with spin–orbit coupling": {"equal_mean_free_paths": {"field along a": -1.74, "field along b": 5.13, "field along c": 2.07, "mean": 1.82}, "equal_relaxation_times": {"field along a": -3.48, "field along b": 8.73, "field along c": 10.6, "mean": 5.28}}}, "its_mean_for_equal_paths": {"sign": "All 5 methods with a value have it positive, though they share that assumption.", "range_across_methods_1e-10_m3_C": 1.06, "as_percent_of_their_mean_size": 52.0}, "from_that_mean": {"r²SCAN": {"sign": "as of holes", "Hall_density_1e22_per_cm3": 3.19, "Hall_density_per_atom": 0.673, "Hall_mobility_for_each_nm_of_path_cm2_V_s": 0.674}, "PBEsol": {"sign": "as of holes", "Hall_density_1e22_per_cm3": 3.97, "Hall_density_per_atom": 0.839, "Hall_mobility_for_each_nm_of_path_cm2_V_s": 0.551}, "LAK": {"sign": "as of holes", "Hall_density_1e22_per_cm3": 2.9, "Hall_density_per_atom": 0.613, "Hall_mobility_for_each_nm_of_path_cm2_V_s": 0.756}, "HSE06": {"sign": "as of holes", "Hall_density_1e22_per_cm3": 2.37, "Hall_density_per_atom": 0.502, "Hall_mobility_for_each_nm_of_path_cm2_V_s": 0.914}, "r²SCAN with spin–orbit coupling": {"sign": "as of holes", "Hall_density_1e22_per_cm3": 3.43, "Hall_density_per_atom": 0.724, "Hall_mobility_for_each_nm_of_path_cm2_V_s": 0.611}}, "by_band_in_r²SCAN_for_equal_paths": {"about": "The bands near the Fermi level, upwards in energy, but for those with next to no part. Two that a screw axis sticks together on a face of the zone count as one.", "bands": [{"percent_of_the_conductivity": 53.4, "part_of_the_mean_Hall_coefficient_1e-10_m3_C": 7.7}, {"percent_of_the_conductivity": 46.6, "part_of_the_mean_Hall_coefficient_1e-10_m3_C": -5.71}, {"percent_of_the_conductivity": 0.0, "part_of_the_mean_Hall_coefficient_1e-10_m3_C": -0.034}]}, "magnetoresistance": {"about": "The rise of the resistivity in a field, in % and to no finer than 0.001, for equal paths. It depends only on the field times the path. A mean is over fields and currents along x, y and z. These values have no lab check.", "transverse_mean": {"r²SCAN": {"100 T nm": 3.7, "1000 T nm": 67.0}, "PBEsol": {"100 T nm": 3.6, "1000 T nm": 68.0}, "LAK": {"100 T nm": 3.9, "1000 T nm": 72.0}, "HSE06": {"100 T nm": 3.9, "1000 T nm": 71.0}, "r²SCAN with spin–orbit coupling": {"100 T nm": 3.2, "1000 T nm": 65.0}}, "longitudinal_mean": {"r²SCAN": {"100 T nm": 1.4, "1000 T nm": 18.0}, "PBEsol": {"100 T nm": 1.4, "1000 T nm": 18.0}, "LAK": {"100 T nm": 1.5, "1000 T nm": 20.0}, "HSE06": {"100 T nm": 1.4, "1000 T nm": 19.0}, "r²SCAN with spin–orbit coupling": {"100 T nm": 1.1, "1000 T nm": 16.0}}, "in_r²SCAN_at_100_T_nm": {"field along x": {"current along x": 1.3, "current along y": 5.8, "current along z": 2.0}, "field along y": {"current along x": 5.6, "current along y": 2.1, "current along z": 3.6}, "field along z": {"current along x": 2.1, "current along y": 3.3, "current along z": 0.72}}}, "Fermi_surface": {"r²SCAN": {"rho_lambda_1e-16_ohm_m2": {"along a": 29.3, "along b": 45.7, "along c": 21.2, "mean": 29.1}, "mean_speed_1e5_m_s": 4.26, "ballistic_conductance_1e15_S_m2": {"(001)": 0.31, "(100)": 0.245, "(010)": 0.191, "(110)": 0.227, "(101)": 0.304, "(011)": 0.292, "(111)": 0.294}}, "PBEsol": {"rho_lambda_1e-16_ohm_m2": {"along a": 28.0, "along b": 48.6, "along c": 20.5, "mean": 28.6}, "mean_speed_1e5_m_s": 3.94, "ballistic_conductance_1e15_S_m2": {"(001)": 0.318, "(100)": 0.254, "(010)": 0.185, "(110)": 0.231, "(101)": 0.311, "(011)": 0.3, "(111)": 0.301}}, "LAK": {"rho_lambda_1e-16_ohm_m2": {"along a": 29.1, "along b": 42.1, "along c": 21.2, "mean": 28.5}, "mean_speed_1e5_m_s": 4.28, "ballistic_conductance_1e15_S_m2": {"(001)": 0.313, "(100)": 0.249, "(010)": 0.202, "(110)": 0.234, "(101)": 0.307, "(011)": 0.296, "(111)": 0.298}}, "HSE06": {"rho_lambda_1e-16_ohm_m2": {"along a": 29.3, "along b": 43.7, "along c": 21.2, "mean": 28.8}, "mean_speed_1e5_m_s": 5.0, "ballistic_conductance_1e15_S_m2": {"(001)": 0.311, "(100)": 0.246, "(010)": 0.196, "(110)": 0.231, "(101)": 0.305, "(011)": 0.295, "(111)": 0.296}}, "r²SCAN with spin–orbit coupling": {"rho_lambda_1e-16_ohm_m2": {"along a": 30.1, "along b": 48.1, "along c": 21.5, "mean": 29.8}, "mean_speed_1e5_m_s": 4.14, "ballistic_conductance_1e15_S_m2": {"(001)": 0.302, "(100)": 0.239, "(010)": 0.183, "(110)": 0.22, "(101)": 0.298, "(011)": 0.286, "(111)": 0.289}}}, "at_0_K": {"Hall_coefficient_1e-10_m3_C": {"r²SCAN": {"equal_mean_free_paths": {"field along a": 2.42, "field along b": 7.59, "field along c": 0.854, "mean": 3.62}, "equal_relaxation_times": {"field along a": -1.52, "field along b": 12.9, "field along c": 9.09, "mean": 6.83}}}, "largest_change_of_a_component_with_finer_meshes_and_sheets_in_r²SCAN": {"equal_mean_free_paths": {"1e-10_m3_C": 0.029, "percent_of_the_largest_component": 0.4}, "equal_relaxation_times": {"1e-10_m3_C": 0.034, "percent_of_the_largest_component": 0.3}}}, "copper_calculated_likewise": {"Hall_coefficient_at_295_K_1e-10_m3_C": {"with_the_phonons'_scattering": {"r²SCAN": -0.399, "PBEsol": -0.389, "RPBE": -0.477}, "equal_mean_free_paths": {"r²SCAN": -0.357, "PBEsol": -0.358, "LAK": -0.35, "HSE06": -0.375}, "equal_relaxation_times": {"r²SCAN": -0.452, "PBEsol": -0.453, "LAK": -0.444, "HSE06": -0.472}}, "transverse_magnetoresistance_at_100_T_nm_percent": {"r²SCAN": 0.027, "PBEsol": 0.027, "LAK": 0.027, "HSE06": 0.028}}, "structure_in_r²SCAN": {"conventional_cell": {"lengths_A": [11.0829, 14.2136, 5.9048], "angles_deg": [90.0, 90.0, 90.0]}, "primitive_vectors_A": [[5.5414, -7.1068, 0.0], [5.5414, 7.1068, 0.0], [0.0, 0.0, 5.9048]], "fractional_sites": [["Ba", 0.8569, 0.1431, 0.4648], ["Ba", 0.6431, 0.3569, 0.9648], ["Ba", 0.3569, 0.6431, 0.0352], ["Ba", 0.1431, 0.8569, 0.5352], ["Pd", 0.0, 0.0, 0.0], ["Pd", 0.5, 0.5, 0.5], ["Pd", 0.226, 0.274, 0.25], ["Pd", 0.274, 0.226, 0.75], ["Pd", 0.774, 0.726, 0.75], ["Pd", 0.726, 0.774, 0.25], ["Pd", 0.0232, 0.4768, 0.25], ["Pd", 0.4768, 0.0232, 0.75], ["Pd", 0.9768, 0.5232, 0.75], ["Pd", 0.5232, 0.9768, 0.25], ["Ge", 0.0457, 0.2936, 0.9406], ["Ge", 0.4543, 0.2064, 0.4406], ["Ge", 0.2064, 0.4543, 0.5594], ["Ge", 0.2936, 0.0457, 0.0594], ["Ge", 0.9543, 0.7064, 0.0594], ["Ge", 0.5457, 0.7936, 0.5594], ["Ge", 0.7936, 0.5457, 0.4406], ["Ge", 0.7064, 0.9543, 0.9406]]}, "notes_on_the_results": {"doubts": ["In HSE06 the program warned of a possible lower state, with a gap or unpaired spins, though true metals can get that warning too. None was searched for.", "In r²SCAN its bands' parts of the mean Hall coefficient for equal paths nearly cancel, so unequal scattering could change even its sign.", "In r²SCAN its ρλ differs 2.2-fold between directions, so a polycrystal's Hall coefficient can lie far from this mean."]}, "run_times": ["r²SCAN relaxation of the crystal, with a search for lower electronic states, in our DFT code (22 atoms): 977 s on 32 vCPUs (Intel Xeon).", "r²SCAN Fermi sheets at 295 K, with their orbits in a magnetic field, in our DFT code (22 atoms): 761 s on 16 vCPUs (Intel Xeon).", "r²SCAN Fermi sheets at 0 K, with their orbits in a magnetic field, in our DFT code, 2 runs (22 atoms): 115 to 231 s each on 16 vCPUs (Intel Xeon).", "PBEsol Fermi sheets at 295 K, with their orbits in a magnetic field, in our DFT code, in which at least one calculation stopped for want of memory: 557 s on 16 vCPUs (Intel Xeon).", "PBEsol Fermi sheets at 295 K, with their orbits in a magnetic field, in our DFT code (22 atoms): 84 s on 16 vCPUs (Intel Xeon).", "LAK Fermi sheets at 295 K, with their orbits in a magnetic field, in our DFT code, in which at least one calculation stopped for want of memory: 258 s on 16 vCPUs (AMD EPYC).", "LAK Fermi sheets at 295 K, with their orbits in a magnetic field, in our DFT code (22 atoms): 149 s on 16 vCPUs (Intel Xeon).", "HSE06 Fermi sheets at 295 K, with their orbits in a magnetic field, in our DFT code (22 atoms): 1,342 s on 16 vCPUs (Intel Xeon).", "r²SCAN with spin–orbit coupling Fermi sheets at 295 K, with their orbits in a magnetic field, in our DFT code, in which at least one calculation stopped for want of memory: 872 s on 16 vCPUs (Intel Xeon).", "r²SCAN with spin–orbit coupling Fermi sheets at 295 K, with their orbits in a magnetic field, in our DFT code (22 atoms): 360 s on 16 vCPUs (Intel Xeon).", "PBEsol Fermi sheets at 295 K, for the sum over their triangles, in our DFT code (22 atoms): 531 s on 16 vCPUs (AMD EPYC 9755).", "LAK Fermi sheets at 295 K, for the sum over their triangles, in our DFT code (22 atoms): 599 s on 16 vCPUs (Intel Xeon).", "r²SCAN with spin–orbit coupling Fermi sheets at 295 K, for the sum over their triangles, in our DFT code, in which at least one calculation stopped for want of memory (22 atoms): 572 s on 16 vCPUs (Intel Xeon).", "r²SCAN with spin–orbit coupling Fermi sheets at 295 K, for the sum over their triangles, in our DFT code (22 atoms): 1,489 s on 32 vCPUs (Intel Xeon)."]}